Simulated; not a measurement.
{"formula": "LiAgTeCl6", "space_group": "P-31c", "property": "band gap", "method": {"name": "HSE06, without phonons or spin–orbit coupling, but for the values that name the coupling", "program": "dft", "known_error": "In our tests on 80 compounds of Cu or Ag, HSE06 missed the measured gap by 0.35 eV on average, and was usually too narrow."}, "notes": ["HSE06's band edges were sought on its k-mesh, at points where the ground state's bands lie at or near their edges, and where its own levels pointed to a narrower gap. So a place that symmetry doesn't fix is usually taken from those bands, and is only rough.", "The change that spin–orbit coupling makes to the gap is from HSE06 made self-consistent with it.", "Coordinates of k are in the reciprocal axes of the conventional cell."], "structure": {"cell": {"a": 6.435, "c": 11.926}, "sites": [["Li", "2c", "1/3", "2/3", 0.25], ["Ag", "2b", 0, 0, 0], ["Te", "2d", "2/3", "1/3", 0.25], ["Cl", "12i", -0.0023, 0.348, 0.628]], "relaxed_in": "r²SCAN+rVV10", "starting_structure": "a calculated one from the Alexandria database"}, "values": {"band_gap_eV": 3.07, "gap_type": "indirect", "valence_top_at": "M", "conduction_bottom_at": "near k = (0.33, 0.33, 0.35)", "least_direct_gap_eV": 3.28, "least_direct_gap_at": "near k = (0.43, 0.14, 0.27)", "band_gap_with_spin_orbit_eV": 2.89, "least_direct_gap_with_spin_orbit_eV": 3.07}, "ground_state": {"method": "r²SCAN+rVV10", "program": "dft", "energy_above_hull_meV_per_atom": 13, "band_gap_eV": 2.39, "band_gap_with_spin_orbit_eV": 2.22, "magnetic_order": "none"}, "run_times": {"this_property": ["HSE06 single point with band energies, 2 runs (18 atoms): 22 s (12 k-points, bands at 3 k-points) and 50 s (32 k-points, bands at 2 k-points) on 16 vCPUs (Intel Xeon).", "HSE06+SOC single point with band energies (18 atoms, 12 k-points, bands at 3 k-points): 2.8 min on 32 vCPUs (Intel Xeon).", "Together these used 1.8 vCPU-hours."]}}